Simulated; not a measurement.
{"formula": "C18H22CuN4O6", "space_group": "P-1", "property": "magnetic ground state among collinear orders", "method": {"name": "r²SCAN+rVV10", "program": "dft", "known_error": "On insulators without a U in our tests, it told rightly whether a magnet has a net moment or is an antiferromagnet in 124 of 135, missed measured ordered moments by 0.4 μB on average, and gave an order to 9 of 22 that really have none. Its competing phases and elements may have used any of our builds. Put on one zero, their energies agreed within 0.13 meV per atom in nine of ten, but about one magnetic run in fifty ended in another state."}, "notes": ["The moments are spins alone, and a site's is that within a sphere whose radius is about 0.4 of its atom's shortest bond.", "A label such as N1 counts that element's sites, in the structure's order.", "r²SCAN binds monovalent Cu in oxides too weakly against divalent Cu and the metal, by about 0.1 eV for each Cu atom in our test against measurement. So it makes Cu₂O unstable against CuO and Cu, though the real one is stable.", "Without a U, the gap in r²SCAN+rVV10 of a compound with moments on an open d shell can be several times too narrow."], "caution": "Some of these results are doubtful; see the notes after them.", "values": {"magnetic_order": "ferromagnetic", "kind_of_order_is_decided_in_this_method": false, "net_moment_μB_per_formula_unit": 1.0, "magnetisation_T": 0.025, "site_moments_μB": {"N1": 0.05, "Cu": 0.64, "O1": 0.07}}, "structure": {"cell": {"a": 7.118, "b": 8.381, "c": 8.549, "alpha": 75.06, "beta": 71.28, "gamma": 81.17}, "sites": [["N", "2i", 0.1364, 0.207, 0.9556], ["N", "2i", 0.3734, 0.6605, 0.8628], ["H", "2i", -0.0128, 0.6946, 0.5095], ["H", "2i", 0.0406, 0.2203, 0.2067], ["H", "2i", 0.088, 0.8703, 0.5187], ["H", "2i", 0.1845, 0.4866, 0.1581], ["H", "2i", 0.2502, 0.6951, 0.4642], ["H", "2i", 0.2485, 0.2203, 0.6975], ["H", "2i", 0.3099, 0.0664, 0.3304], ["H", "2i", 0.3306, 0.7117, 0.967], ["H", "2i", 0.4045, 0.478, 0.6289], ["H", "2i", 0.4524, 1.0103, 0.6517], ["H", "2i", 0.4853, 0.9359, 0.8567], ["Cu", "1a", 0, 0, 0], ["C", "2i", 0.1148, 0.7705, 0.4518], ["C", "2i", 0.1225, 0.282, 0.0809], ["C", "2i", 0.1274, 0.8388, 0.2677], ["C", "2i", 0.2033, 0.4295, 0.0532], ["C", "2i", 0.2379, 0.2805, 0.7978], ["C", "2i", 0.3057, 0.5074, 0.8878], ["C", "2i", 0.3251, 0.4273, 0.7584], ["C", "2i", 0.468, 0.0831, 0.2722], ["C", "2i", 0.4951, 0.749, 0.7169], ["O", "2i", 0.0072, 0.0466, 0.7622], ["O", "2i", 0.2585, 0.7822, 0.1552], ["O", "2i", 0.4318, 0.3021, 0.4134]], "relaxed_in": "r²SCAN+rVV10", "starting_structure": "a measured one from the Crystallography Open Database"}, "ground_state": {"method": "r²SCAN+rVV10", "program": "dft", "energy_above_hull_meV_per_atom": 163}, "notes_on_the_results": {"notes": ["Its volume ends 9% smaller and its cell's a ends 7% shorter than in the measured structure from which it began. The calculation leaves out thermal and zero-point expansion.", "The magnetic order is undecided, since the lowest states are too close to rank with confidence. One of them has opposed spins and no net moment, and the values are for another. The spins lie 7.1 Å or more apart and hardly couple, so they would be paramagnetic at all but the lowest temperatures.", "This is the lowest state found from nine collinear starts. With the full k-points, and relaxed only where that promised a gain, the best other state, in which the share of Cu–Cu pairs that are opposed is none at 7.12 Å, none at 8.38 Å and all at 8.55 Å, lies within 0.1 meV per Cu of it."]}}